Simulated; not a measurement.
{"formula": "Cd4ZnO5", "space_group": "R3m", "property": "surface energy and band edges", "of": {"face": "(0 1 -1 20)", "terminations": ["CdO2, with Cd2ZnO2 at 0.16 Å beneath it as cut", "CdO, with Cd2ZnO2 at 0.14 Å beneath it as cut"]}, "method": {"name": "r²SCAN on a slab", "program": "dft"}, "notes": ["The cut breaks 9.2 Cd–O (2.18 to 2.20 Å) and 2.3 Zn–O (1.94 to 2.08 Å) bonds per nm², for the two new faces together.", "The slab's two sides differ, so its energy and stress are their means, and any pair of numbers is in the order of the terminations.", "The slab is bare and stoichiometric. A learned potential (PET-OMat) chose its cut.", "The remaining notes are on the crystal's structure and ground state.", "The gap of an oxide of Zn, Cd, In or tetravalent Sn in r²SCAN is often half the real one."], "caution": "Some of these results are doubtful; see the notes after them.", "values": {"mean_surface_energy_J_per_m2": null, "ionisation_energy_eV": null, "electron_affinity_eV": null}, "structure": {"cell": {"a": 3.489, "c": 43.648}, "sites": [["Cd", "3a", 0, 0, 0], ["Cd", "3a", 0, 0, 0.1951], ["Cd", "3a", 0, 0, 0.4025], ["Cd", "3a", 0, 0, 0.5975], ["Zn", "3a", 0, 0, 0.7985], ["O", "3a", 0, 0, 0.0499], ["O", "3a", 0, 0, 0.245], ["O", "3a", 0, 0, 0.4529], ["O", "3a", 0, 0, 0.6475], ["O", "3a", 0, 0, 0.8428]], "relaxed_in": "r²SCAN", "starting_structure": "a calculated one from the Alexandria database", "slab": {"atoms": 90, "thickness_A": 15.9, "surface_cell": {"a": 3.49, "b": 24.85, "gamma": 90.0}}}, "ground_state": {"method": "r²SCAN", "program": "dft", "energy_above_hull_meV_per_atom": 110, "magnetic_order": "none"}, "notes_on_the_results": {"notes": ["As cut, the slab seems to have an electric field inside, from a polar cut or from charge that passes between its sides, and it wasn't relaxed. Another termination of this face needn't have one. Such a field tilts a slab's levels, and makes its energy depend on its thickness. So its figures are unreliable, and none is given as a value."], "on_the_method": {"known_error": "None applies, since it gives no value."}}, "run_times": {"this_property": ["The learned potential PET-OMat, first guess at the structure, which DFT may not use (10 atoms): 7 s on 4 vCPUs (Intel Xeon).", "The learned potential PET-OMat, screening and relaxations of candidate slabs, 4 runs (at most 128 atoms): from 1.8 min (1 face) to 4.6 min (14 faces) on 16 vCPUs, summing to 14 min.", "r²SCAN relaxation in a fixed cell, 5 runs (cell with vacuum): from 40 s (60 atoms, 8 k-points, 4 steps) to 4.4 min (60 atoms, 33 k-points, 10 steps) on 16 vCPUs (AMD EPYC), summing to 8.8 min.", "r²SCAN single point, 5 runs: from 20 s (10 atoms, 200 k-points) to 4.2 min (60 atoms, 10 k-points, cell with vacuum) on 4 vCPUs, summing to 8.4 min.", "r²SCAN single point, 19 runs: from 18 s (20 atoms, 120 k-points) to 7.5 min (120 atoms, 32 k-points, cell with vacuum) on 16 vCPUs (AMD EPYC), summing to 39 min.", "r²SCAN single point with band energies, 2 runs (cell with vacuum): 2.7 min (90 atoms, 10 k-points, bands at 17 k-points) and 4.3 min (60 atoms, 64 k-points, bands at 29 k-points) on 16 vCPUs (AMD EPYC).", "r²SCAN single point with band energies, 2 runs (10 atoms, bands at 1 k-point): 10 s (121 k-points) and 13 s (169 k-points) on 4 vCPUs (AMD EPYC).", "HSE06 single point (10 atoms, 121 k-points): 18 s on 16 vCPUs (Intel Xeon 6975P-C).", "HSE06 single point (60 atoms, 6 k-points, cell with vacuum): 4.3 min on 16 vCPUs (AMD EPYC).", "Together these used 20 vCPU-hours.", "These runs were for 6 cuts of its faces together."]}}